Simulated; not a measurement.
{"formula": "Cs2HAsO4·2H2O", "space_group": "P2_1/c", "property": "dielectric response", "method": {"name": "r²SCAN perturbation theory, at 0 K", "program": "dft"}, "notes": ["Any group that turns in the real crystal, and would add to the static permittivity, is held here in one orientation.", "The indices and the reflectance, at normal incidence, hold well below the gap and above the vibrations, and the polarisability is by Clausius and Mossotti's relation. A single permittivity is a mean over directions, and the single index and the reflectance follow from the mean electronic permittivity. The principal indices are listed lowest first, and the birefringence is their spread.", "Tensors have x along a and y in the plane of a and b, and a Born tensor is that of the atom at its site's listed position, with a row for each direction of the field. An element's sites are numbered in the structure's order.", "The listed frequencies are harmonic, at Γ and transverse, with each degenerate set given once. Stability away from Γ wasn't calculated.", "The remaining notes are on the crystal's structure and ground state.", "The gap in r²SCAN is typically 20 to 30% too narrow, by our tests."], "caution": "Some of these results are doubtful; see the notes after them.", "values": {"static_permittivity": 7.12, "electronic_permittivity": 2.47, "ionic_permittivity": 4.65, "refractive_index": 1.57, "principal_refractive_indices": [1.566, 1.574, 1.577], "birefringence": 0.011, "reflectance_below_the_gap": 0.05, "electronic_polarisability_Å3_per_formula_unit": 15.8, "static_permittivity_tensor": [[6.76, 0, -0.59], [0, 6.67, 0], [-0.59, 0, 7.94]], "electronic_permittivity_tensor": [[2.45, 0, 0.01], [0, 2.49, 0], [0.01, 0, 2.48]], "born_charges_e": [{"site": "Cs1", "mean": 1.34, "tensor": [[1.27, 0.01, 0.13], [-0.01, 1.37, -0.03], [0.15, -0.02, 1.37]]}, {"site": "Cs2", "mean": 1.34, "tensor": [[1.31, 0, 0], [0, 1.4, -0.03], [0.03, -0.02, 1.31]]}, {"site": "H1", "mean": 0.59, "tensor": [[0.66, -0.08, 0.52], [-0.15, 0.27, -0.13], [0.38, -0.03, 0.85]]}, {"site": "H2", "mean": 0.61, "tensor": [[0.26, 0.02, -0.04], [0.15, 0.98, 0.48], [0.04, 0.44, 0.6]]}, {"site": "H3", "mean": 0.81, "tensor": [[1.08, -0.45, -0.44], [-0.78, 0.71, 0.31], [-0.92, 0.43, 0.62]]}, {"site": "H4", "mean": 0.61, "tensor": [[0.27, -0.03, -0.03], [-0.15, 1.0, -0.46], [0.04, -0.42, 0.55]]}, {"site": "H5", "mean": 0.59, "tensor": [[0.64, 0.09, 0.5], [0.15, 0.27, 0.13], [0.37, 0.03, 0.86]]}, {"site": "As", "mean": 3.12, "tensor": [[3.03, -0.01, -0.3], [-0.05, 3.21, -0.04], [-0.1, -0.08, 3.12]]}, {"site": "O1", "mean": -1.65, "tensor": [[-1.86, -0.38, -0.11], [-0.39, -1.69, 0.18], [-0.15, 0.22, -1.39]]}, {"site": "O2", "mean": -1.68, "tensor": [[-1.42, -0.14, 0.19], [-0.24, -1.75, 0.58], [0.29, 0.69, -1.88]]}, {"site": "O3", "mean": -1.23, "tensor": [[-1.02, -0.11, -0.21], [-0.21, -1.3, -0.32], [-0.21, -0.2, -1.38]]}, {"site": "O4", "mean": -1.24, "tensor": [[-1.06, 0.13, -0.23], [0.23, -1.31, 0.31], [-0.22, 0.2, -1.35]]}, {"site": "O5", "mean": -1.59, "tensor": [[-1.34, 0.21, 0.22], [0.41, -1.51, -0.63], [0.46, -0.73, -1.92]]}, {"site": "O6", "mean": -1.63, "tensor": [[-1.84, 0.37, -0.19], [0.4, -1.66, -0.08], [-0.16, -0.15, -1.37]]}], "infrared_active_frequencies_cm-1": [35, 38, 41, 49, 50, 54, 56, 60, 63, 65, 73, 81, 81, 88, 91, 95, 100, 114, 122, 122, 123, 137, 140, 160, 171, 194, 202, 205, 213, 219, 222, 241, 242, 283, 296, 328, 344, 361, 371, 381, 384, 407, 436, 690, 691, 702, 702, 727, 728, 741, 746, 784, 787, 796, 803, 808, 808, 816, 836, 850, 866, 868, 870, 973, 978, 1276, 1280, 1671, 1671, 1684, 1685, 2691, 2757, 3302, 3304, 3308, 3324, 3345, 3349, 3409, 3423], "permittivity_that_each_adds": [0.0, 0.0, 0.26, 0.0, 0.6, 0.16, 0.4, 0.02, 0.07, 0.01, 0.07, 0.74, 0.13, 0.04, 0.0, 0.51, 0.03, 0.04, 0.31, 0.0, 0.02, 0.01, 0.05, 0.06, 0.04, 0.07, 0.02, 0.0, 0.02, 0.01, 0.03, 0.05, 0.02, 0.0, 0.03, 0.03, 0.16, 0.03, 0.04, 0.05, 0.04, 0.04, 0.0, 0.01, 0.0, 0.01, 0.06, 0.01, 0.06, 0.02, 0.01, 0.0, 0.0, 0.03, 0.02, 0.01, 0.0, 0.0, 0.0, 0.03, 0.07, 0.0, 0.01, 0.0, 0.01, 0.01, 0.0, 0.0, 0.0, 0.0, 0.0, 0.03, 0.01, 0.0, 0.01, 0.01, 0.0, 0.0, 0.01, 0.01, 0.0], "other_optical_frequencies_cm-1": [24, 26, 37, 41, 44, 46, 47, 51, 53, 56, 58, 60, 62, 78, 82, 84, 86, 96, 98, 105, 106, 117, 121, 128, 137, 143, 143, 164, 181, 200, 206, 213, 224, 226, 234, 263, 282, 287, 320, 349, 365, 376, 381, 386, 405, 440, 695, 697, 706, 707, 715, 716, 748, 751, 774, 780, 804, 805, 808, 808, 811, 840, 860, 861, 862, 866, 973, 984, 1276, 1282, 1674, 1674, 1692, 1692, 2691, 2777, 3299, 3299, 3311, 3311, 3351, 3351, 3381, 3381], "highest_polar_longitudinal_frequency_cm-1": 3425}, "structure": {"cell": {"a": 7.787, "b": 14.315, "c": 8.196, "beta": 118.1}, "sites": [["Cs", "4e", 0.2409, 0.2322, 0.2448], ["Cs", "4e", 0.2491, 0.5803, 0.7528], ["H", "4e", 0.1481, 0.0791, 0.454], ["H", "4e", 0.1829, 0.0264, 0.8792], ["H", "4e", 0.2758, 0.7359, 0.4866], ["H", "4e", 0.3212, 0.0287, 0.6223], ["H", "4e", 0.3544, 0.0772, 0.0488], ["As", "4e", 0.2463, 0.6405, 0.2398], ["O", "4e", 0.0744, 0.5763, 0.2558], ["O", "4e", 0.1481, 0.7174, 0.0647], ["O", "4e", 0.2167, 0.0831, 0.9562], ["O", "4e", 0.2856, 0.0861, 0.5472], ["O", "4e", 0.3672, 0.7058, 0.4452], ["O", "4e", 0.4247, 0.5768, 0.2355]], "relaxed_in": "r²SCAN", "starting_structure": "a measured one from the Crystallography Open Database"}, "ground_state": {"method": "r²SCAN", "program": "dft", "energy_above_hull_meV_per_atom": 0, "magnetic_order": "none"}, "notes_on_the_results": {"notes": ["Of the 4.65 that the ions add to the mean permittivity, 0.74 comes from the vibration at 81 cm⁻¹ (kinetic energy 36% Cs, 32% O and 32% As), 0.60 from that at 50 cm⁻¹ (74% Cs, 13% O and 12% As) and 0.51 from that at 95 cm⁻¹ (48% O, 33% Cs and 18% As). The lowest vibration that adds 0.1 or more is at 41 cm⁻¹ (77% Cs and 16% O), and adds 0.26. The polar vibrations' mean frequency, weighted by what each adds and taken over inverse squares, is 74 cm⁻¹.", "The lowest optical vibration's kinetic energy is 55% Cs, 26% O and 18% As, and the highest one's 92% H.", "A proton lies in a short hydrogen bond, which harmonic vibrations describe poorly.", "The structure's symmetry forbids piezoelectricity."], "on_the_method": {"known_error": "In our tests against measurements, in r²SCAN, electronic permittivities of main-group and closed-shell compounds were typically 4% too high (65 crystals), and static ones under 20 were 4% off (85, mostly measured at room temperature), but no tested crystal was molecular or hydrogen-bonded."}}, "run_times": {"this_property": ["r²SCAN DFPT Γ-point phonons, permittivity and Born charges with their ground state (56 atoms, 20 k-points, further k-points of its own for the field's response): 4.0 min on 16 vCPUs (Intel Xeon)."]}}